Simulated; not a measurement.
{"fragment": "CCHCHCC", "formula": "C5H2", "face": "Ru(10-11)", "about": "Part of a network of reactions for the thermal atomic layer deposition of Ru on itself. The slab was cut from the crystal at rev-vdW-DF2's lattice (a = 2.711, c = 4.276 Å), and is 6.5 Å thick, with its lowest 50% of atoms held. In rev-vdW-DF2 its surface energy is 10% above that of the lowest face that was tried, (0001). In rev-vdW-DF2's tests of this slab with Cl, CO and an adatom, a finer k-mesh than the energies' moved an energy of adsorption by up to 0.02 eV (1.0%), a wider cell (where the site was the same) by 0.008 eV (0.4%), and more held layers by 0.09 eV (4.8%), where the percentages are of those energies' mean size.", "method": "Plane-wave PAW DFT. rev-vdW-DF2 made the structures and vibrations, from starts that learned potentials proposed, and r²SCAN+rVV10, optB88-vdW and RPBE are single points on those structures. optB88-vdW is close kin to rev-vdW-DF2, so their agreement shows little, and RPBE has no dispersion, so it binds large fragments too weakly. A star marks what is adsorbed. Each fragment is alone in its cell on a clean face, where a film that grows is crowded and rough. Energies are electronic, with no zero-point energy unless they say so. The slab is Ru56, with its lowest 28 atoms held, in a cell of 0.93 nm² by 22.5 Å, with a dipole correction. Its k-mesh is 2×2 shifted for structures and 3×3 for energies, which are extrapolated from a Gaussian smearing of 0.2 eV. Each energy had a search for lower electronic states. rev-vdW-DF2's also tested for a magnet, and the other methods have spin only where it found one. Free molecules and solids were relaxed in rev-vdW-DF2 too, in cells and meshes of their own, and each method has one cutoff for them and the slab. Atoms count as bonded within 1.22 times the sum of their covalent radii plus 0.1 Å, and hollows of different stacking aren't told apart. Wavenumbers are with the slab held still, so by the reduced mass the stretch of a bond to one of its atoms is too low, by up to about half where that atom is much the lighter.", "search": "The learned potential PET-MAD relaxed 112 starts, which were made by docking it at random sites. It then tried 96 changes to the lowest. Another learned potential relaxed 144 more starts. DFT relaxed 5 of the proposed structures.", "known_errors": ["Against 9 binding energies of H, O and small molecules on Ru, Rh and Ir, derived from measurements, the mean absolute error was 0.33 eV (29% of the mean size) in rev-vdW-DF2, 0.49 (43%) in r²SCAN+rVV10, 0.33 (29%) in optB88-vdW and 0.29 (25%) in RPBE. In rev-vdW-DF2, all of them were too strong. RPBE's error is mostly that of NH₃ and two alkanes, which it binds too weakly or not at all. In rev-vdW-DF2, 7 differences between them of over 0.2 eV (0.61 on average) were 25% off, and 100% had the right sign. So rev-vdW-DF2 missed our pass mark (0.2 eV and 25%, with differences under 50% off and 85% right in sign). Trends between faces are barely tested. No measured case had a halogen, a precursor or a large ligand, or was on Mo or a compound.", "A random 75 early fragments were searched again, about three times as hard and from another seed. In rev-vdW-DF2 that found a state over 0.1 eV lower (3% of a mean formation energy) in 6 of them, by at most 0.8 eV. The larger ones among them had had about 50 to 65 starts on PET-MAD, where later ones have 112."], "first_starts_that_became_something_else_on_PET-MAD": {"CHCCHCC*": 2, "cyclo[CCCCHCH]*": 2, "CCHCCC* + H*": 1, "cyclo[CCCH(C)CH]*": 1, "others": 1}, "formation_energy_eV": {"reaction": "5 CH4(g) → CCHCHCC* + 9 H2(g)", "rev-vdW-DF2": 4.46, "r²SCAN+rVV10": 5.04, "optB88-vdW": 4.62, "RPBE": 6.09, "range": "1.63 eV, 32% of their mean size (0.58 eV without RPBE)", "signs": "agree"}, "in_rev-vdW-DF2": {"bonded": "C to 4 Ru; C to 2 Ru; C to 3 Ru", "bonds_to_the_slab_Å": {"C1–Ru(s)": [2.02, 2.12, 2.26, 2.36], "C2–Ru(s)": [2.09, 2.23], "C7–Ru(s)": [2.01, 2.04, 2.09]}, "own_bonds_Å": {"C1–C2": 1.37, "C2–C3": 1.42, "C3–H4": 1.09, "C3–C5": 1.38, "C5–H6": 1.09, "C5–C7": 1.43}, "bader_charge_e": -1.08, "bader_charges_e": {"C1": -0.46, "C2": -0.3, "C3": 0.04, "H4": 0.06, "C5": 0.0, "H6": 0.06, "C7": -0.48}, "work_function_eV": {"clean": 5.2, "with_it": 4.7}, "d_band_centre_of_the_bonded_atoms_when_clean_eV": -1.38, "largest_move_of_a_slab_atom_Å": 0.11, "wavenumbers_cm-1": "123 221 236 322 350 359 383 399 487 540 706 742 869 930 1079 1134 1319 1410 1519 3069 3086", "poses_and_their_eV_above_it_on_the_structures_mesh": [["C to 4 Ru; C to 2 Ru; C to 3 Ru", 0.0], ["C to 4 Ru; C to 2 Ru; C to 1 Ru (×2); C to 3 Ru", 0.06], ["C to 3 Ru; C to 2 Ru; C to 1 Ru (×2); C to 4 Ru", 0.06], ["C to 4 Ru (×2); C to 2 Ru; C to 1 Ru (×2)", 0.16], ["C to 3 Ru; C to 1 Ru; C to 4 Ru", 0.45]], "structure_Å": "C1 0.00 0.00 0.96; C2 0.27 -1.19 1.58; C3 0.57 -1.94 2.74; H4 0.10 -1.73 3.70; C5 1.49 -2.95 2.53; H6 1.81 -3.65 3.31; C7 1.98 -3.04 1.19; Ru(s) 1.34 -1.59 -0.17; Ru(s) 1.33 1.14 -0.23; Ru(s) -1.33 -1.60 0.09; Ru(s) -1.34 1.21 0.05; Ru(s) 1.34 -4.32 -0.26; Ru(s) 3.63 -2.94 0.05"}, "run_times": ["a search for a fragment's poses with the learned potential PET-MAD (63 atoms): 537 s on 16 vCPUs (AMD EPYC).", "relaxations with a learned potential, and not DFT (63 atoms): 13 s on one shared H100.", "rev-vdW-DF2 relaxation of a slab, 6 runs (56 to 63 atoms): 27 to 131 s each on 16 vCPUs (AMD EPYC, Intel Xeon).", "rev-vdW-DF2 single point on a slab, with a search for lower electronic states, 4 runs (56 to 63 atoms): 19 to 294 s each on 16 vCPUs (AMD EPYC, Intel Xeon).", "r²SCAN+rVV10 single point on a slab, with a search for lower electronic states, 2 runs (56 to 63 atoms): 134 to 140 s each on 16 vCPUs (AMD EPYC).", "optB88-vdW single point on a slab, with a search for lower electronic states, 2 runs (56 to 63 atoms): 37 to 45 s each on 16 vCPUs (AMD EPYC).", "RPBE single point on a slab, with a search for lower electronic states, 2 runs (56 to 63 atoms): 35 to 65 s each on 16 vCPUs (AMD EPYC, Intel Xeon).", "rev-vdW-DF2 force constants of an adsorbate by finite differences in the DFT code, 2 runs (63 atoms): 230 to 276 s each on 16 vCPUs (AMD EPYC, Intel Xeon)."]}